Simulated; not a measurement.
{"formula": "Zn2Si2AsP3", "space_group": "C2", "property": "piezoelectric response", "method": {"name": "r²SCAN, from the Berry phases and stresses of strained cells, the Born charges and the vibrations at Γ, at 0 K", "program": "dft", "known_error": "In our tests of r²SCAN on three crystals like wurtzite, d₃₃ was 2 to 20% from the measured one, and a soft crystal's coefficients, or those whose electrons' and atoms' parts largely cancel, can be much further off."}, "notes": ["The coefficients are the independent ones of one domain, in Voigt's notation, with x along a and y in the plane of a and b. e is for a held strain, and d for a free crystal.", "The remaining notes are on the crystal's structure and ground state.", "The gap in r²SCAN is typically 20 to 30% too narrow, by our tests."], "caution": "Some of these results are doubtful; see the notes after them.", "values": {"largest_longitudinal_e_C_per_m2": 0.09, "largest_longitudinal_d_pC_per_N": 0.6, "largest_shear_d_pC_per_N": 1.6, "size_of_hydrostatic_d_pC_per_N": 0.3, "largest_longitudinal_g_mV_m_per_N": 5.8, "largest_thickness_coupling_k2_percent": 0.0, "largest_shear_thickness_coupling_k2_percent": 0.1, "largest_clamped_film_e31f_C_per_m2": 0.11, "largest_harvesting_figure_GPa": 0.1, "e_C_per_m2": {"e14": 0.09, "e16": -0.07, "e21": -0.04, "e22": -0.02, "e23": -0.01, "e25": 0.03, "e34": 0.03, "e36": 0.0}, "d_pC_per_N": {"d14": 1.2, "d16": -0.9, "d21": -0.1, "d22": -0.1, "d23": 0.0, "d25": 0.5, "d34": 0.5, "d36": 0.1}, "elastic_constants_GPa": {"C11": 165, "C12": 63.6, "C13": 41.2, "C22": 142, "C23": 61.1, "C33": 165, "C44": 71.1, "C55": 50.3, "C66": 73.6, "C15": -17.7, "C25": 2.3, "C35": 16.3, "C46": 0.5}}, "structure": {"cell": {"a": 11.867, "b": 5.424, "c": 5.443, "beta": 116.99}, "sites": [["Zn", "4c", 0.1287, 0, 0.8704], ["Si", "4c", 0.1269, 0.5136, 0.3824], ["As", "2a", 0, 0.2698, 0], ["P", "2b", 0, 0.7427, 0.5], ["P", "4c", 0.2499, 0.7595, 0.268]], "relaxed_in": "r²SCAN", "starting_structure": "a calculated one from the Materials Project"}, "ground_state": {"method": "r²SCAN", "program": "dft", "energy_above_hull_meV_per_atom": 4, "magnetic_order": "none"}, "notes_on_the_results": {"notes": ["The longitudinal e is largest in size along (x, y, z) = (−0.73, 0.61, 0.31), at −0.09 C/m². Of that, −0.78 comes from the electrons with the atoms held, and +0.69 from the atoms' shifts.", "A plate's most nearly longitudinal thickness vibration has a coupling k² of under 0.1%, however the plate is cut. A shear thickness vibration's k² is up to 0.1%, with the normal along (x, y, z) = (−0.93, 0.00, 0.37). Its motion is along (x, y, z) = (0.00, 1.00, 0.00), with an e of 0.08 C/m² in size and a stiffness at zero field of 72.9 GPa. The static permittivity along that normal is 11.6.", "In a film that its substrate holds in the plane, the transverse coefficient e₃₁,f, which is the charge on its faces for a stretch in the plane, is up to 0.11 C/m² in size, with the film's normal along (x, y, z) = (0.91, 0.07, 0.42). With that normal, e₃₁,f is −0.11 C/m² for a stretch along (x, y, z) = (0.25, 0.70, −0.67), against +0.11 for one across that. Of the −0.11, −0.68 comes from the electrons with the atoms held, and +0.57 from the atoms' shifts. The harvesting figure e₃₁,f²/ε is up to 0.1 GPa, with the normal along (x, y, z) = (0.91, 0.07, 0.42), where the film's relative permittivity is 11.6.", "In size, the largest longitudinal d is 0.6 pC/N, along (x, y, z) = (−0.72, 0.60, 0.34). The largest voltage coefficient g of a plate with electrodes on its faces, which is d over the free crystal's permittivity, both along its normal, is 5.8 mV m/N, along (x, y, z) = (−0.72, 0.60, 0.35). The largest shear coefficient of any cut is 1.6 pC/N in size, with the field along (x, y, z) = (0.92, 0.00, 0.40), and the shear in the plane normal to the field. The hydrostatic coefficient, which is the polarisation that an equal pressure on all sides gives, is 0.3 pC/N in size. For a field along the polar axis, in whichever sense gives the larger result, the least of the three principal strain coefficients is −0.2 pC/N. That is no further from zero than its error of 0.8 pC/N, so its sign isn't settled.", "No total e here reaches 0.1 C/m², and two programs' values can differ by 0.02 C/m², so e and the figures that follow from it are rough."]}, "run_times": {"this_property": ["r²SCAN DFPT Γ-point phonons, permittivity and Born charges with their ground state (8 atoms, 128 k-points, 320-point k-mesh for the field's response in a reduced basis): 3.0 min on 16 vCPUs (Intel Xeon).", "r²SCAN single point with Berry-phase polarisation, 9 runs (8 atoms, 6×6×6 k-mesh): 18 to 48 s each on 4 vCPUs (AMD EPYC), summing to 5.2 min.", "Together these used 69 vCPU-minutes."]}}